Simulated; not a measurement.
{"formula": "LiAg2PS4", "space_group": "I-42m", "property": "point defect", "of": {"defect": "Ni on Li's site"}, "method": {"name": "r²SCAN supercell at one k-point, searched from several starting structures in PBEsol, corrected for its size, and set against HSE06's band edges", "program": "VASP 6.6.1, with our DFT code for the band edges and the permittivity, and pydefect 0.10.1 for the correction", "known_error": "Twenty-nine levels of Ti to Cu, nearly all in tetrahedral semiconductors, were 0.2 eV from measured ones on average, but both in gaps of over 3.5 eV were 0.8 too high; formation energies were 0.5 eV off for Schottky and Frenkel pairs, nearly all in halides, and a like calculation of neutral oxygen vacancies was 0.8 eV off."}, "notes": ["Charges from +3 to −3 were calculated, in a supercell of 48 atoms whose images lie 10.4 Å apart. There, at one mean-value k-point, away from Γ, VASP relaxed 37 defect structures with PBEsol, and then, with r²SCAN, the best at each charge that the defect held. A relaxation stops, often at its first step in the second functional, once it is predicted to gain under 4 meV more in the first or 8 meV in the second, and that gain is counted. One that runs out of steps may have up to 50 meV left. The size correction (after Kumagai and Oba) uses a static permittivity of 8.2 to 8.6 by axis.", "The remaining notes are on the crystal's structure and ground state.", "r²SCAN puts Cu's and Ag's filled d levels too high, so such a compound's gap is typically 0.6 to 1.1 eV too narrow, and can close."], "caution": "Some of these results are doubtful; see the notes after them.", "values": {"host_band_gap_eV": 2.76, "stable_charges": [1, 0, -2, -3], "further_charges_may_be_stable": true, "transition_levels": [{"charges": "+1/0", "above_valence_band_eV": 0.71, "below_conduction_band_eV": 2.06}, {"charges": "0/-2", "above_valence_band_eV": 2.43, "below_conduction_band_eV": 0.33}, {"charges": "-2/-3", "above_valence_band_eV": 2.67, "below_conduction_band_eV": 0.1}], "formation_energy_with_fermi_level_at_valence_band_top_eV": {"+1": 0.18, "0": 0.89, "-1": 3.32, "-2": 5.75, "-3": 8.41}, "formation_energy_with_fermi_level_in_mid_gap_eV": 0.89, "growth_for_these_energies": {"favours_the_defect": "most", "chemical_potentials_from_elements_at_0_K_eV": {"Ni": -0.74, "Li": -2.29}, "in_equilibrium_with": ["the phases into which the crystal would decompose, in its place", "solid Ag₃PS₄ from the Materials Project", "solid Li₂AgPS₄ (structure by analogy)", "solid Ni₃S₄ from the Materials Project", "solid Ag₇PS₆ from the Materials Project", "solid Li₄P₂S₆"]}, "unpaired_electrons": {"+1": 2, "0": 1, "-2": 1, "-3": 0}, "capture_of_a_carrier": {"charge_before": 1, "captures": "electron", "zero_phonon_line_eV": 2.06, "relaxation_energy_eV": 0.3, "mean_phonon_energy_meV": 35, "huang_rhys_factor": 8.6, "classical_barrier_to_nonradiative_capture_eV": 2.56, "emission_peak_if_radiative_eV": 1.76, "emission_width_at_300_K_eV": 0.31}}, "structure": {"cell": {"a": 5.605, "c": 10.832}, "sites": [["Li", "2a", 0, 0, 0], ["Ag", "4d", 0, 0.5, 0.25], ["P", "2b", 0, 0, 0.5], ["S", "8i", 0.2147, 0.2147, 0.393]], "relaxed_in": "r²SCAN", "starting_structure": "a calculated one from the Open Quantum Materials Database"}, "ground_state": {"method": "r²SCAN", "program": "our DFT code", "energy_above_hull_meV_per_atom": 22, "magnetic_order": "none"}, "notes_on_the_results": {"notes": ["Aligned by the mean electrostatic potential, HSE06's valence-band top lies 0.50 eV below r²SCAN's, and its conduction-band bottom 0.26 eV above r²SCAN's, whose gap is 2.01 eV with the supercell's settings. Unless it is said below, a deep level stays put while those edges move, so its depth changes by that edge's shift.", "The level (0/−2) takes more than one electron at once, but there the charge −1 lies 0.00 eV higher, so near that a negative U isn't shown.", "At a charge of +1, with two unpaired electrons and 74% of the atoms' spin on one Ni, it has 4 S at 2.30 to 2.41 Å, where Li had 4 S at 2.54 Å. At a charge of 0, with one unpaired electron and 85% of the atoms' spin on one Ni, it has 4 S at 2.32 Å, where Li had 4 S at 2.54 Å. At a charge of −2, with one unpaired electron and 73% of the atoms' spin on one Ni, it has 3 S at 2.10 to 2.23 Å, where Li had 4 S at 2.54 Å (of which 1 S is now 3.57 Å away), and lies 0.9 Å off the site, and one S atom has moved 1.0 Å towards the defect's site. At a charge of −3, it has 3 S at 2.06 to 2.17 Å, where Li had 4 S at 2.54 Å (of which 1 S is now 3.63 Å away), and lies 1.0 Å off the site, and 2 S atoms have moved 0.7 to 0.8 Å towards the defect's site.", "These energies put the crystal 22 meV per atom above its competing phases of other formulas, which is within the functional's error, so it is taken as level with them, which narrows the chemical potentials' range or fixes them.", "At a charge of +1 the defect can capture an electron from the conduction-band bottom, which frees 2.06 eV. The atoms then move, by 2.5 amu^½ Å in mass-weighted distance, and give 0.30 eV to phonons, so the emission peaks at 1.76 eV. Of that relaxation, 0.11 eV is the correction for the cell's size, mostly for the ions' polarisation beyond it. The motion and its forces are only those within the cell. By the forces that set off that motion, the phonons' mean energy is 35 meV, and so the Huang–Rhys factor is 8.6. That makes the band 0.24 eV wide at half its height in the cold, and 0.31 eV at 300 K. The two states' parabolas cross 2.6 eV up, which is the classical barrier to capture without light. Any error in HSE06's gap passes into these energies. Stiff modes rule the phonons' mean energy, so the Huang–Rhys factor is a lower bound. This isn't the light of a transition within Ni's own d or f shells, which wasn't calculated. In our tests in GaN, this method's emission peaks were 0.15 to 0.9 eV too low.", "Where Ni has a partly filled d or f shell, its levels are less sure, since r²SCAN misplaces such a shell. That near the conduction-band bottom, and at so high a charge, (−2/−3) may not lie in the gap at all, given the error of the correction for the cell's size.", "The level (−2/−3) lies inside r²SCAN's own conduction band, and would leave the gap if it moved with that edge to HSE06's. Only the nearest neighbours are listed, so longer bonds may be left out. HSE06 often makes so wide a gap too narrow, by a few tenths of an eV or, in the widest, by over 2 eV, so levels may lie further from one edge or both than is given, and one just inside the true gap may be missed. The edges' error also passes into the formation energies of charged states, and of those with a shallow or localised carrier."]}, "run_times": {"this_property": ["Our DFT code, r²SCAN single point (8 atoms, 75 k-points): 4 s on 4 vCPUs (AMD EPYC).", "Our DFT code, HSE06 single point with band energies (8 atoms, 75 k-points, bands at 3 k-points): 31 s on 16 vCPUs (AMD EPYC).", "Our DFT code, r²SCAN single point with band energies (8 atoms, 5×5×5 k-mesh, bands at 4 k-points): 5 s on 4 vCPUs (AMD EPYC).", "Our DFT code, r²SCAN DFPT Γ-point phonons, permittivity and Born charges with their ground state (8 atoms, 5×5×5 k-mesh, further k-points of its own for the field's response): 17 s on 16 vCPUs (AMD EPYC).", "pydefect, finite-size charge corrections, 46 runs: 1 to 3 s each on 4 vCPUs (AMD EPYC), summing to 90 s.", "Its runs, timed or not, include those on the perfect crystal, and any on an element, but not those behind its hull of competing phases."]}}